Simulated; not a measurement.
{"formula": "BaAgP", "space_group": "P2_13", "property": "spin–orbit splittings at the band edges", "method": {"name": "r²SCAN with spin–orbit coupling", "program": "dft", "known_error": "In our tests on 11 semiconductors with no atom heavier than tellurium, r²SCAN's split-off energies were typically 5% under the measured ones (in Carrier and Wei, arXiv:cond-mat/0403409), while its gaps are usually too narrow, and its spin splittings have had only one test against measurement (Sakano et al., arXiv:1205.3005)."}, "notes": ["The bands, and so the gap, were made self-consistent with spin–orbit coupling, with no atom moved.", "Coordinates of k are in the reciprocal axes of the conventional cell."], "caution": "The crystal's structure or ground state is in some doubt; see the notes after the results.", "values": {"r²SCAN_gap_without_the_coupling_eV": 1.12, "r²SCAN_gap_with_the_coupling_eV": 1.09, "valence_top_at": "near k = (0.42, 0.42, 0)", "conduction_bottom_at": "near k = (0.46, 0, 0)", "valence_spin_splitting_meV": 12, "conduction_spin_splitting_meV": 38, "conduction_spin_splitting_coefficient_α_eV_Å": 0.71}, "structure": {"cell": {"a": 6.825}, "sites": [["Ba", "4a", 0.0864, 0.0864, 0.0864], ["Ag", "4a", 0.3992, 0.3992, 0.3992], ["P", "4a", 0.8116, 0.8116, 0.8116]], "relaxed_in": "r²SCAN+rVV10", "starting_structure": "a calculated one from the Alexandria database"}, "ground_state": {"method": "r²SCAN+rVV10", "program": "dft", "energy_above_hull_meV_per_atom": 58, "magnetic_order": "none"}, "notes_on_the_results": {"notes": ["Without the coupling, neither edge is a threefold level that lies clear of the other bands, so no split-off energy is given.", "Spins at the valence edge: the band's two branches lie 12 meV apart. The edge lies 0.108 Å⁻¹ from M, where time reversal makes them meet, and 6.3 meV higher than the band there. At M the level is fourfold, or nearly, so no one linear coefficient describes it. In the directions that were tried, a step of 0.004 Å⁻¹ parts the two levels nearest the gap as an α of up to 0.05 eV Å would, which doesn't count.", "Spins at the conduction edge: the band's two branches lie 38 meV apart. The edge lies 0.038 Å⁻¹ from X, where time reversal makes them meet, and 12 meV lower than the band there. Near X they part by 2αk, with a linear coefficient α of 0.71 eV Å along [1 0 0] and next to nothing across it. The spins keep mostly to one axis, along [1 0 0]. Their component along it makes up 100% of their squared length, with each direction of k weighted by its splitting squared. The points that are equivalent to it, or nearly, have other axes, and over them all the share is 33%. Rashba's pattern makes up 0% of the spins' squared length, with the same weights.", "The remaining notes are on the crystal's structure and ground state.", "The crystal lies 58 meV per atom above another structure of this formula, a measured one (COD 7209317) in space group P6_3/mmc.", "At its size, the gap in r²SCAN+rVV10 is typically 20 to 40% too narrow, by our tests, and can be under half the real one."]}, "run_times": {"this_property": ["r²SCAN single point, 2 runs (12 atoms): 9 s (32 k-points) and 21 s (128 k-points) on 4 vCPUs (Intel Xeon).", "r²SCAN single point with band energies, 5 runs (12 atoms, 32 k-points): from 24 s (bands at 10 k-points) to 43 s (bands at 31 k-points) on 4 vCPUs (Intel Xeon), summing to 2.7 min.", "r²SCAN+SOC single point with band energies (12 atoms, 32 k-points, with a search for the band edges over many further k-points): 26 s on 16 vCPUs (AMD EPYC).", "Together these used 20 vCPU-minutes."]}}